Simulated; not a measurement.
{"formula": "TaNi4Zn3", "space_group": "P4/mmm", "property": "Bader charges", "method": {"name": "r²SCAN, with Bader's analysis of the density", "program": "our DFT code", "known_error": "In our tests on over 100 crystals, our DFT code's and VASP's mean charges of an element differed by 0.01 e in the median, and by about 0.3 e at most, in perchlorates, where our DFT code's match a calculation with all the electrons."}, "notes": ["Sites are numbered by element in the order of the structure's list, and are given only where an element's atoms differ by 0.05 e or more.", "A Bader charge is not an oxidation state: in a salt it's usually smaller, and in an alloy it also counts how the atoms share the space.", "Our own script averages the atoms' charges, and gives any maximum of the density on a bond between two like atoms of a non-metal or metalloid to those atoms.", "Electrons between the atoms, as in an electride, count as an atom's unless the density has a maximum there.", "The values leave out spin–orbit coupling."], "structure": {"cell": {"a": 2.75, "c": 12.889}, "sites": [["Ta", "1a", 0, 0, 0], ["Ni", "2h", 0.5, 0.5, 0.142], ["Ni", "2h", 0.5, 0.5, 0.3813], ["Zn", "1b", 0, 0, 0.5], ["Zn", "2g", 0, 0, 0.2621]], "relaxed_in": "r²SCAN", "starting_structure": "a calculated one from the Alexandria database"}, "values": {"mean_charges_e": {"Ta": 0.87, "Ni": -0.38, "Zn": 0.22}, "charges_of_unlike_sites_e": {"Ni1": -0.53, "Ni2": -0.23}, "mean_basin_volumes_Å3": {"Ta": 14.1, "Ni": 12.4, "Zn": 11.2}}, "ground_state": {"method": "r²SCAN", "program": "our DFT code", "energy_above_hull_meV_per_atom": 38, "magnetic_order": "none"}, "run_times": {"this_property": ["Our DFT code, r²SCAN single point with Bader charges (8 atoms, 900 k-points): 30 s on 4 vCPUs (AMD EPYC)."]}}